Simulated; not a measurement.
{"material": "A free film of tetragonal (P4₂/nmc) ZrO2 with (112) faces, 8 layers of cations thick, in a 1×2 cell, at its crystal's own lattice, bare", "series": ["A free film of tetragonal (P4₂/nmc) ZrO2 with (112) faces, 8 layers of cations thick, at its crystal's own lattice, bare. What changes is the cell, in which a larger one allows more reconstructions.", "A free film of a compound in the phase tetragonal (P4₂/nmc) with (112) faces, 8 layers of cations thick, in a 1×2 cell, at its crystal's own lattice, bare. What changes is the compound."], "method": "Plane-wave PAW DFT in VASP 6.6.1, with static nuclei and a 600 eV cutoff, on a neutral periodic film of Zr32O64 with 14 Å of vacuum and a dipole correction. It was cut from the crystal's r²SCAN+rVV10 structure (indexed on a cell of 3.595, 3.595 and 5.204 Å at 90.0°, 90.0° and 90.0°), with a face of 5.084 × 14.550 Å at 90.0°. Energies are on a 2×1 k-mesh that is shifted off Γ. Levels are on a 2×1 one with Γ, which can miss a band's edge, and so are HSE06's energies, as differences from r²SCAN+rVV10's. One-shot HSE06 is HSE06's energy and levels on r²SCAN+rVV10's orbitals, without self-consistency. There is no vibrational energy, substrate or electrode. The learned potential PET-MAD, with an electrostatic term of ours, relaxed 361 arrangements of a face on 1 cut between the layers of cations, with the inside held, and then 76 whole films. It also relaxed 5 starts made from the forms that like films take at another thickness or strain, in a smaller cell or in a like compound. With steps from PET-MAD, r²SCAN+rVV10 relaxed 8 structures, and this is the lowest that keeps the phase. The others ended +0.12, +0.30, +0.45, -0.62, -0.64, -0.82 and -1.02 eV from it. One that only DFT keeps may have little or no barrier against leaving its phase. No larger cell was searched, and no other phase unless this film or a like one fell into it. Every atom was free, with no symmetry. The other functionals' values are single points on that structure and on its crystal's. By our own marks, a film keeps its phase if at most a twentieth of its middle layers' bonds break, as few are new, and as vectors they lie within 0.3 Å of the crystal's on average, and keep 40% of the differences between their lengths. A bond that moves by over 1.2 Å counts as broken.", "known_errors": ["r²SCAN+rVV10's bare surface energies, as means over Wulff shapes, against 17 measured on oxides, nearly all by calorimetry on powders: 28% off on average (our mark is 25%), and 7 are too large in size; the changes between them are 79% off (mark 50%), and 37 of 49 go the right way. This missed our marks. The measurements disagree too: monoclinic ZrO2 has 3.45 J/m² by its heat of solution (Radha et al., 2009), and 1.93 by that of adsorbing water (Drazin and Castro, 2015).", "r²SCAN+rVV10's shifts of the outer atoms, against 18 from diffraction on TiO2, Al2O3, MgO and ZnO: 64% off on average (our mark is 40%), and 12 are too large in size; 16 of 18 have the right sign. This missed our marks.", "The crystals' ionisation energies in HSE06, one-shot or self-consistent, against 9 from photoemission on oxides and GaN: 7% off on average (our mark is 10%), and 3 are too large in size; the changes between them are 71% off (mark 50%), and 24 of 27 go the right way. This missed our marks.", "A search with twice the effort, from another seed, found a lower form, by over 0.02 J/m², in 0 of 40 bare films that keep their phase. The largest gain was 0.00 J/m², or 0% of their mean surface energy.", "The records give the forms so found, but a film with no such start may have missed as much.", "In PBEsol, Quantum ESPRESSO's energies for each area differ from VASP's by 1.1% on average, in 82 of our bare films.", "On average over the 319 of our bare ZrO2 films that had both, one-shot HSE06 differs from self-consistent HSE06 by 0.2% in the energy for each area, +0.05 eV (+0.6%) in the ionisation energy and +0.12 eV (+2.4%) in the gap."], "doubts": ["Some of these results are doubtful; see the notes after them."], "thickness_at_the_crystal's_density_nm": 1.45, "r²SCAN+rVV10_phase": "Of the 192 bonds that its middle has as cut, it has broken 9, and it has made 0 new. As vectors they lie 0.25 Å from the crystal's, and have 93% of the differences between their lengths. The coordination there is 6.7. So it keeps its phase. It is only metastable, as another film that was found lies 1.02 eV a cell (32 meV per cation) lower in r²SCAN+rVV10, at the same lattice. Of the 192 bonds that that one's middle has as cut, it has broken 24, and it has made 0 new. As vectors they lie 0.55 Å from the crystal's, and have 110% of the differences between their lengths. The coordination there is 6.8. So it has left its phase, as it was cut. Of the compound's crystals that we calculated, each turned and strained to fit, the nearest to its middle is polar orthorhombic (Pca2₁), with the atoms a root-mean-square 0.08 Å off, and the next is non-polar orthorhombic (Pbcn), at 0.37 Å.", "energies": {"about": "The film's energy over that of its crystal, for the area of its two faces, so it's their mean.", "surface_energy_J_per_m2": {"r²SCAN+rVV10": 1.912, "r²SCAN": 1.665, "PBEsol": 1.555, "LDA": 1.804, "one-shot HSE06": 1.535, "spread_as_percent_of_the_main_value": 20}, "the_compound's_usual_phase": "monoclinic (P2₁/c)", "the_film's_energy_over_that_phase's_crystal_meV_per_cation": {"r²SCAN+rVV10": 612.7, "r²SCAN": 560.1, "PBEsol": 527.2, "LDA": 575.2, "one-shot HSE06": 539.6}, "its_own_crystal's_part_of_that_meV_per_cation": {"r²SCAN+rVV10": 60.9, "r²SCAN": 79.8, "PBEsol": 78.7, "LDA": 54.7, "one-shot HSE06": 96.6}}, "r²SCAN+rVV10_stress": {"about": "The film's stress beyond its crystal's, as the mean of its two faces. It's positive where a face would shrink, and x is along the cell's first axis.", "surface_stress_N_per_m": {"xx": -3.1, "yy": 4.24, "xy": -0.29}}, "levels_eV": {"the_top's_vacuum_over_the_bottom's": {"r²SCAN+rVV10": 0.32, "r²SCAN": 0.32, "PBEsol": 0.29, "LDA": 0.29}, "about_the_edges": "Against the vacuum beside each face. The film's own edges are its last filled and first empty levels, wherever in the film they lie. The crystal's edges are those of the bulk, placed by the mean potential at the middle layers' cations, so they leave out surface states and confinement.", "the_film's_own_edges": {"r²SCAN+rVV10": {"top": {"ionisation_energy": 6.21, "electron_affinity": 2.54}, "bottom": {"ionisation_energy": 5.89, "electron_affinity": 2.23}, "gap": 3.66}, "one-shot HSE06": {"top": {"ionisation_energy": 6.95, "electron_affinity": 2.09}, "bottom": {"ionisation_energy": 6.63, "electron_affinity": 1.77}, "gap": 4.86}}, "the_crystal's_edges": {"r²SCAN+rVV10": {"top": {"ionisation_energy": 7.03, "electron_affinity": 2.45}, "bottom": {"ionisation_energy": 6.71, "electron_affinity": 2.13}, "gap": 4.58}, "one-shot HSE06": {"top": {"ionisation_energy": 7.75, "electron_affinity": 1.95}, "bottom": {"ionisation_energy": 7.43, "electron_affinity": 1.63}, "gap": 5.8}}}, "r²SCAN+rVV10_structure": {"about": "Coordinations are Hoppe's effective ones, with their weighted bond lengths. An anion's charge is Bader's, with its hydrogens'. A face's anions are those down to 1.2 Å under its outer layer of cations.", "space_group_within_0.05_A": "P1", "its_cut_leaves_two_like_faces": true, "the_crystal": {"coordination": 6.7, "bond_A": 2.156, "bader_charge_e": 2.69, "anions": ["16 O on 4 cations at 2.23 Å, -1.34 e"]}, "layers_of_cations_from_the_top": {"coordination": [5.1, 5.9, 6.7, 6.8, 6.5, 6.8, 6.3, 5.3], "bond_A": [2.082, 2.115, 2.151, 2.16, 2.148, 2.157, 2.132, 2.094], "bader_charge_e": [2.6, 2.65, 2.69, 2.69, 2.68, 2.69, 2.66, 2.6]}, "spacings_between_them_A": [1.59, 1.933, 1.766, 1.878, 1.727, 2.058, 1.452], "their_changes_from_the_crystal's_percent": [-12.6, 6.3, -2.9, 3.3, -5.0, 13.2, -20.2], "each_face's_anions_and_any_foreign_ones_inside": {"top": ["4 O on 2 cations at 2.01 Å, -1.25 e", "4 O on 3 cations at 2.15 Å, -1.32 e"], "bottom": ["2 O on 2 cations at 2.02 Å, -1.25 e", "7 O on 3 cations at 2.15 Å, -1.32 e"]}, "cell_A": [[5.084, 0.0, 0.0], [0.0, 14.55, 0.0], [0.0, 0.0, 28.1]], "fractional_positions": {"O": "0.1594 0.8101 0.7508; 0.9169 0.5644 0.7468; 0.7384 0.0453 0.7310; 0.1765 0.3003 0.7248; 0.6856 0.2595 0.7241; 0.2173 0.0350 0.7236; 0.3912 0.5105 0.7236; 0.7105 0.7936 0.7189; 0.2764 0.6782 0.6746; 0.8026 0.4389 0.6688; 0.2461 0.1691 0.6627; 0.2314 0.8960 0.6619; 0.7381 0.9284 0.6595; 0.7755 0.6572 0.6582; 0.7501 0.1486 0.6531; 0.2825 0.4110 0.6525; 0.7056 0.3131 0.6052; 0.2890 0.0373 0.6033; 0.2741 0.5597 0.6019; 0.7711 0.7954 0.6013; 0.2668 0.7725 0.5913; 0.7645 0.5279 0.5906; 0.2103 0.2779 0.5879; 0.8053 0.0263 0.5817; 0.7257 0.6677 0.5416; 0.7489 0.1788 0.5405; 0.2586 0.9139 0.5370; 0.2355 0.4307 0.5368; 0.2478 0.1401 0.5277; 0.7560 0.8927 0.5257; 0.7371 0.4053 0.5251; 0.2360 0.6489 0.5221; 0.2449 0.2943 0.4768; 0.7670 0.0448 0.4754; 0.7504 0.5544 0.4699; 0.2686 0.7927 0.4677; 0.7444 0.2734 0.4642; 0.7635 0.7631 0.4631; 0.2714 0.0107 0.4625; 0.2438 0.5225 0.4531; 0.7276 0.9129 0.4176; 0.6787 0.4142 0.4144; 0.2351 0.1612 0.4128; 0.7272 0.1475 0.4013; 0.2852 0.6688 0.3993; 0.1699 0.3713 0.3976; 0.7867 0.6549 0.3898; 0.2516 0.8925 0.3892; 0.7580 0.2860 0.3456; 0.2860 0.5205 0.3427; 0.7873 0.0169 0.3405; 0.7320 0.8150 0.3404; 0.2914 0.0482 0.3375; 0.7867 0.5134 0.3341; 0.2733 0.2541 0.3332; 0.2199 0.7676 0.3132; 0.8219 0.1565 0.2834; 0.7119 0.6649 0.2792; 0.2879 0.3913 0.2759; 0.3176 0.9212 0.2719; 0.7665 0.3857 0.2675; 0.2152 0.5927 0.2627; 0.7972 0.9098 0.2627; 0.3820 0.1489 0.2492", "Zr": "0.9917 0.6893 0.7245; 0.0722 0.4366 0.7211; 0.9796 0.9170 0.7207; 0.9624 0.1647 0.7160; 0.4842 0.0383 0.6717; 0.4779 0.2865 0.6670; 0.5221 0.5425 0.6597; 0.5161 0.7897 0.6575; 0.9943 0.4098 0.5974; 0.0112 0.9107 0.5956; 0.0250 0.1499 0.5942; 0.0002 0.6619 0.5938; 0.5015 0.2912 0.5353; 0.5070 0.5371 0.5323; 0.5068 0.0293 0.5321; 0.5026 0.7811 0.5299; 0.9867 0.1629 0.4712; 0.0082 0.9053 0.4683; 0.9940 0.4082 0.4649; 0.0354 0.6561 0.4577; 0.4831 0.2825 0.4062; 0.5062 0.0270 0.4045; 0.5324 0.7843 0.4040; 0.5404 0.5426 0.4014; 0.9957 0.1521 0.3471; 0.0212 0.3932 0.3289; 0.0526 0.9102 0.3251; 0.0357 0.6402 0.3221; 0.5098 0.5092 0.2801; 0.5412 0.2667 0.2799; 0.5515 0.0396 0.2784; 0.5639 0.7993 0.2782"}}, "notes_on_the_results": {"doubts": ["Any faces with which it leaves its phase are passed over, so its faces needn't be those that it has at other thicknesses.", "No barrier towards the lower film was calculated, so this one may only rest on a shoulder on the way there."]}, "run_times": ["a crystal's r²SCAN+rVV10 relaxation in VASP, with steps from PET-MAD, 10 runs (12 to 24 atoms): 274 to 1,537 s each on 16 vCPUs (AMD EPYC, Intel Xeon).", "a search of the faces with the learned potential PET-MAD, 4 runs (48 to 96 atoms): 255 to 1,169 s each on 16 vCPUs (AMD EPYC, Intel Xeon).", "a film's r²SCAN+rVV10 relaxation in VASP, with steps from PET-MAD, 4 runs (48 atoms): 267 to 815 s each on 16 vCPUs (AMD EPYC, Intel Xeon).", "a film's r²SCAN+rVV10 relaxation in VASP, with steps from PET-MAD, 10 runs (96 atoms): 966 to 2,369 s each on 32 vCPUs (AMD EPYC, Intel Xeon).", "relaxations with the learned potential PET-MAD, 5 runs (48 to 96 atoms): 68 to 143 s each on 8 vCPUs (AMD EPYC, Intel Xeon).", "a film's single points in VASP, in r²SCAN+rVV10, r²SCAN, PBEsol and the LDA, with Bader's charges by critic2 (96 atoms): 3,338 s on 32 vCPUs (Intel Xeon).", "a film's one-shot HSE06 single point in VASP, after one in r²SCAN+rVV10 (96 atoms): 1,688 s on 32 vCPUs (Intel Xeon).", "a crystal's single points in VASP, in r²SCAN+rVV10, r²SCAN, PBEsol and the LDA, with Bader's charges by critic2, 3 runs (12 to 24 atoms): 155 to 291 s each on 16 vCPUs (AMD EPYC).", "a crystal's one-shot HSE06 single point in VASP, after one in r²SCAN+rVV10 (24 atoms): 301 s on 16 vCPUs (AMD EPYC).", "a crystal's one-shot HSE06 single point in VASP, after one in r²SCAN+rVV10, 2 runs (12 atoms): 183 to 197 s each on 8 vCPUs (AMD EPYC).", "a crystal's r²SCAN+rVV10 relaxation in VASP, with steps from PET-MAD, 2 runs (12 atoms): 330 to 446 s each on 8 vCPUs (Intel Xeon)."]}